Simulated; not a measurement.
{"material": "amorphous Al₀.₈Ta₀.₂O₁.₄₆N₀.₁₆ on GaN", "family": "amorphous insulators on GaN and silicon carbide", "design": {"channel": "GaN", "host": "Al", "guest": "Ta", "share": 0.2, "nitrogen": 0.1}, "what": "one cell of amorphous Al₀.₈Ta₀.₂O₁.₄₆N₀.₁₆", "formula": "Al36Ta9N7O66", "method": "Quenched from the melt with the learned potential PET-MAD, which also gave the vibrations, and relaxed with its cell in r²SCAN (our DFT code). The gap with vibrations is from one snapshot, so its difference from the gap at rest is noisy. A gap is at Γ. It passes over one filled level for every 20 anions, and up to as many empty ones that are spread over fewer than ten atoms. The optical permittivity is from r²SCAN in VASP.", "check_against_measurements": {"summary": "Barriers for holes were compared with 18 photoemission values from three groups, mostly of simple oxides on GaN. A change of insulator within one group's values was 0.63 eV off, against 1.03 eV for predicting no change, but among the metal oxides alone it was hardly better than predicting no change. Barriers for electrons failed the same check (1.6 eV off, no better than no change), and oxynitrides, the interface's own dipole and the other properties are unchecked.", "properties": {"barrier for holes": {"bar": "missed, with an error in a change of 0.63 eV, where 0.5 was allowed and predicting no change gives 1.03", "least_change_taken_as_resolved": "0.65 eV"}}, "failed": {"barrier for electrons": "an error in a change of 1.63 eV, against a bar of 0.50 and 1.60 for predicting no change"}}, "known_limit": "Against 12 measured cases on GaN and SiC, ten of this method's conduction edges were within about 0.8 eV, as often high as low. MgO's was about 3 eV too low, and that of an oxide of Al and Ti 1.5 eV too high. So a change in the barrier for electrons between insulators was no better than predicting none.", "caveats": ["By our own rule, a cell is partly crystallised if its cations' strongest Bragg peak is over half a perfect crystal's. Glassy ones have 0.15 to 0.4 of it, and some lie between.", "The hybrid's gaps of these glasses can miss those of real films by about 2 eV either way. Silica's is 9.9 eV against a measured 8.9 (Afanas'ev and Stesmans, 2000), and MgO's barriers on GaN are 2.3 eV for holes and 0.1 for electrons, against a measured 1.2 and 2.8 (Supardan and colleagues, 2019)."], "quench_ps": 14.1, "partly_crystallised": false, "gap_ev": {"r2scan": 4.244, "hse06": 5.226, "dielectric_dependent_pbe0": 6.541, "dielectric_dependent_pbe0_with_vibrations": 6.255}, "cations": {"Al": {"anions_around": 4.417, "median_bond_angstrom": 1.815}, "Ta": {"anions_around": 5.778, "median_bond_angstrom": 2.007}}, "largest_force_left_ev_angstrom": 0.049, "structure_from_learned_potential": {"lattice_angstrom": [[11.398, 0.0, 0.0], [0.0, 11.398, 0.0], [0.0, 0.0, 11.398]], "sites_fractional": [["O", 0.457, 0.9132, 0.2339], ["O", 0.1234, 0.9401, 0.6817], ["N", 0.8746, 0.1104, 0.9129], ["O", 0.0855, 0.5427, 0.4555], ["O", 0.2929, 0.1046, 0.3249], ["O", 0.3433, 0.8313, 0.6448], ["O", 0.0933, 0.4792, 0.7065], ["Al", 0.2009, 0.1994, 0.1426], ["O", 0.6326, 0.6888, 0.8457], ["O", 0.8963, 0.3868, 0.1269], ["O", 0.2843, 0.3266, 0.0861], ["N", 0.6595, 0.9309, 0.3287], ["O", 0.2011, 0.2844, 0.8142], ["O", 0.7161, 0.9562, 0.8136], ["Al", 0.9887, 0.8391, 0.3507], ["O", 0.6814, 0.8314, 0.5531], ["Al", 0.2802, 0.9437, 0.7283], ["Al", 0.3922, 0.6951, 0.7057], ["O", 0.0379, 0.1722, 0.6811], ["Ta", 0.6307, 0.8362, 0.9167], ["O", 0.7575, 0.2197, 0.7262], ["Al", 0.5494, 0.2753, 0.2903], ["Ta", 0.4857, 0.1356, 0.5551], ["Al", 0.1232, 0.5828, 0.5941], ["Al", 0.7216, 0.073, 0.6874], ["O", 0.8232, 0.3084, 0.5075], ["Al", 0.4073, 0.7047, 0.0299], ["O", 0.5106, 0.1512, 0.2134], ["O", 0.2052, 0.8244, 0.8428], ["Al", 0.8713, 0.9731, 0.8267], ["Al", 0.9958, 0.5014, 0.0937], ["Al", 0.4147, 0.4102, 0.1419], ["O", 0.04, 0.9759, 0.283], ["O", 0.3677, 0.243, 0.5088], ["Ta", 0.0242, 0.0359, 0.5966], ["Ta", 0.2165, 0.9344, 0.0028], ["Al", 0.9944, 0.5062, 0.8239], ["O", 0.5657, 0.1052, 0.7058], ["N", 0.3788, 0.6707, 0.8655], ["O", 0.4159, 0.5514, 0.0679], ["Al", 0.832, 0.2596, 0.856], ["O", 0.9299, 0.356, 0.7639], ["Al", 0.8072, 0.3469, 0.6484], ["N", 0.7373, 0.364, 0.9385], ["O", 0.0647, 0.6566, 0.8683], ["Al", 0.7721, 0.6662, 0.0997], ["O", 0.2234, 0.3755, 0.3327], ["O", 0.786, 0.7792, 0.9823], ["O", 0.6898, 0.7445, 0.2037], ["Al", 0.7561, 0.0859, 0.0339], ["Al", 0.5921, 0.697, 0.5332], ["Al", 0.09, 0.3192, 0.6986], ["Al", 0.218, 0.6688, 0.9098], ["O", 0.7011, 0.3072, 0.2559], ["O", 0.4402, 0.2099, 0.8764], ["O", 0.3418, 0.0893, 0.6764], ["O", 0.5848, 0.2268, 0.4412], ["Al", 0.5723, 0.3025, 0.9409], ["O", 0.4499, 0.3882, 0.2851], ["O", 0.0418, 0.439, 0.958], ["Al", 0.9601, 0.1109, 0.2704], ["Al", 0.7479, 0.6649, 0.328], ["O", 0.0624, 0.7509, 0.2599], ["O", 0.0603, 0.714, 0.633], ["O", 0.2497, 0.4951, 0.9157], ["O", 0.0953, 0.1955, 0.2628], ["Al", 0.1783, 0.6901, 0.193], ["Al", 0.5329, 0.0834, 0.8589], ["O", 0.103, 0.2198, 0.0219], ["O", 0.8458, 0.7827, 0.3675], ["O", 0.2621, 0.0308, 0.8656], ["O", 0.2645, 0.6424, 0.3228], ["O", 0.7006, 0.0726, 0.5343], ["Ta", 0.69, 0.5196, 0.8508], ["O", 0.5214, 0.6434, 0.653], ["Al", 0.306, 0.1711, 0.8072], ["O", 0.2264, 0.8735, 0.413], ["Al", 0.6098, 0.8766, 0.178], ["O", 0.0615, 0.9731, 0.0146], ["O", 0.4575, 0.0045, 0.4755], ["Ta", 0.7355, 0.4128, 0.1298], ["O", 0.8722, 0.0126, 0.6757], ["O", 0.8471, 0.1041, 0.3724], ["O", 0.677, 0.9568, 0.0613], ["Ta", 0.2206, 0.2474, 0.4287], ["O", 0.1196, 0.5383, 0.1815], ["Al", 0.9929, 0.1139, 0.0181], ["O", 0.9536, 0.9241, 0.4836], ["O", 0.6357, 0.1539, 0.9541], ["Al", 0.3979, 0.0559, 0.2135], ["O", 0.9487, 0.8421, 0.8353], ["Al", 0.176, 0.0052, 0.3525], ["O", 0.1489, 0.3152, 0.5537], ["O", 0.926, 0.6375, 0.0635], ["N", 0.4653, 0.7572, 0.4394], ["N", 0.2508, 0.757, 0.0614], ["O", 0.5331, 0.7889, 0.0514], ["O", 0.8573, 0.584, 0.8429], ["O", 0.6773, 0.6124, 0.4453], ["Al", 0.0756, 0.7949, 0.756], ["Al", 0.1794, 0.3586, 0.9585], ["Al", 0.9163, 0.7104, 0.9219], ["Al", 0.1635, 0.5155, 0.3333], ["O", 0.1256, 0.0955, 0.4729], ["Al", 0.7452, 0.2025, 0.4357], ["O", 0.2813, 0.6248, 0.5929], ["N", 0.2756, 0.05, 0.1065], ["Ta", 0.3074, 0.7383, 0.4642], ["O", 0.5524, 0.3572, 0.0826], ["O", 0.7787, 0.5513, 0.224], ["O", 0.8839, 0.1132, 0.1337], ["Ta", 0.7656, 0.9245, 0.4504], ["Al", 0.4016, 0.5185, 0.9095], ["O", 0.6881, 0.557, 0.0281], ["O", 0.4983, 0.9358, 0.8726], ["Al", 0.5107, 0.8966, 0.3804], ["O", 0.5251, 0.4401, 0.8626], ["O", 0.7197, 0.4598, 0.7026]]}, "structure_after_r2scan": {"lattice_angstrom": [[11.502, 0.003, -0.52], [0.003, 11.17, 0.327], [-0.52, 0.327, 11.104]], "sites_fractional": [["O", 0.4638, 0.888, 0.2378], ["O", 0.1107, 0.9704, 0.6453], ["N", 0.874, 0.144, 0.9404], ["O", 0.0866, 0.5304, 0.4468], ["O", 0.2884, 0.1176, 0.2967], ["O", 0.338, 0.8398, 0.6371], ["O", 0.0725, 0.4906, 0.6934], ["Al", 0.2325, 0.1853, 0.147], ["O", 0.6208, 0.7153, 0.8435], ["O", 0.897, 0.3784, 0.1143], ["O", 0.301, 0.3226, 0.085], ["N", 0.6673, 0.8888, 0.3601], ["O", 0.1814, 0.2767, 0.8263], ["O", 0.7391, 0.9795, 0.8405], ["Al", 0.0023, 0.7846, 0.4115], ["O", 0.6851, 0.7517, 0.6007], ["Al", 0.2609, 0.9523, 0.7062], ["Al", 0.3928, 0.7001, 0.7108], ["O", 0.0297, 0.2234, 0.6161], ["Ta", 0.6336, 0.8539, 0.9281], ["O", 0.7418, 0.2409, 0.7133], ["Al", 0.5705, 0.2596, 0.2611], ["Ta", 0.5467, 0.1164, 0.5228], ["Al", 0.1245, 0.5875, 0.5824], ["Al", 0.7382, 0.0818, 0.7067], ["O", 0.8243, 0.3644, 0.495], ["Al", 0.3976, 0.7143, 0.0343], ["O", 0.5142, 0.1282, 0.2099], ["O", 0.1777, 0.8309, 0.8098], ["Al", 0.9083, 0.0008, 0.8605], ["Al", 0.9981, 0.4935, 0.0867], ["Al", 0.4226, 0.4098, 0.1474], ["O", 0.0132, 0.9496, 0.395], ["O", 0.4304, 0.2351, 0.5014], ["Ta", 0.9928, 0.0731, 0.5643], ["Ta", 0.1998, 0.9358, 0.9827], ["Al", 0.9744, 0.5133, 0.8116], ["O", 0.57, 0.1078, 0.6946], ["N", 0.3636, 0.6858, 0.8685], ["O", 0.4133, 0.5552, 0.0758], ["Al", 0.8206, 0.2811, 0.8558], ["O", 0.903, 0.3789, 0.7609], ["Al", 0.7884, 0.3764, 0.6373], ["N", 0.7163, 0.38, 0.9227], ["O", 0.0453, 0.6574, 0.8405], ["Al", 0.7929, 0.6711, 0.0992], ["O", 0.2254, 0.349, 0.359], ["O", 0.797, 0.7909, 0.9807], ["O", 0.7197, 0.744, 0.2057], ["Al", 0.7504, 0.0857, 0.0296], ["Al", 0.5921, 0.629, 0.551], ["Al", 0.1053, 0.3374, 0.6874], ["Al", 0.1988, 0.6784, 0.8897], ["O", 0.724, 0.2998, 0.2454], ["O", 0.4328, 0.2219, 0.8549], ["O", 0.3018, 0.1087, 0.6521], ["O", 0.6409, 0.2039, 0.4178], ["Al", 0.5612, 0.3112, 0.9337], ["O", 0.4733, 0.3694, 0.2908], ["O", 0.0366, 0.4404, 0.951], ["Al", 0.9374, 0.0573, 0.2928], ["Al", 0.7531, 0.6404, 0.3342], ["O", 0.0565, 0.759, 0.2741], ["O", 0.0695, 0.7387, 0.5684], ["O", 0.2377, 0.4997, 0.9082], ["O", 0.0687, 0.0832, 0.2202], ["Al", 0.1601, 0.6931, 0.1962], ["Al", 0.5267, 0.0985, 0.8418], ["O", 0.1071, 0.2347, 0.0537], ["O", 0.8564, 0.7351, 0.4204], ["O", 0.2673, 0.0277, 0.8511], ["O", 0.2606, 0.6368, 0.3288], ["O", 0.7039, 0.016, 0.5668], ["Ta", 0.6589, 0.5474, 0.8232], ["O", 0.5149, 0.6103, 0.6841], ["Al", 0.2937, 0.1794, 0.7912], ["O", 0.2486, 0.8872, 0.3851], ["Al", 0.6169, 0.8643, 0.1922], ["O", 0.0436, 0.9931, 0.9837], ["O", 0.4652, 0.994, 0.4561], ["Ta", 0.7395, 0.4185, 0.1056], ["O", 0.8995, 0.0708, 0.7085], ["O", 0.8872, 0.1379, 0.4115], ["O", 0.6723, 0.9568, 0.074], ["Ta", 0.2651, 0.237, 0.4889], ["O", 0.1198, 0.5316, 0.185], ["Al", 0.9927, 0.1279, 0.0666], ["O", 0.9141, 0.9005, 0.5802], ["O", 0.6269, 0.1617, 0.9502], ["Al", 0.3999, 0.0331, 0.2186], ["O", 0.9433, 0.8539, 0.8178], ["Al", 0.1662, 0.0188, 0.345], ["O", 0.2319, 0.3385, 0.605], ["O", 0.937, 0.6372, 0.0528], ["N", 0.463, 0.7307, 0.466], ["N", 0.2323, 0.7586, 0.0537], ["O", 0.5331, 0.7876, 0.0549], ["O", 0.8342, 0.5965, 0.8262], ["O", 0.6532, 0.5858, 0.425], ["Al", 0.0387, 0.8308, 0.6991], ["Al", 0.1737, 0.3597, 0.9638], ["Al", 0.9093, 0.7188, 0.9024], ["Al", 0.1747, 0.4966, 0.3394], ["O", 0.1407, 0.1199, 0.4603], ["Al", 0.7841, 0.2611, 0.396], ["O", 0.2775, 0.6255, 0.6027], ["N", 0.2797, 0.0321, 0.0921], ["Ta", 0.3053, 0.7431, 0.4656], ["O", 0.558, 0.3511, 0.0879], ["O", 0.797, 0.5423, 0.2222], ["O", 0.8558, 0.087, 0.1585], ["Ta", 0.7605, 0.8583, 0.5071], ["Al", 0.3861, 0.528, 0.9141], ["O", 0.6933, 0.5722, 0.0171], ["O", 0.5049, 0.9469, 0.8576], ["Al", 0.5163, 0.8661, 0.3924], ["O", 0.5065, 0.4555, 0.867], ["O", 0.6902, 0.4906, 0.6688]]}, "run_times": ["r²SCAN and HSE06 on the channel's crystal in our DFT code (4 atoms): 11 s on 16 vCPUs (Intel Xeon).", "melt, quench and vibrations of the glass with PET-MAD, 6 runs (118 atoms): 2,438 to 2,693 s each on 4 vCPUs (AMD EPYC).", "r²SCAN relaxation of the glass in our DFT code, 6 runs (118 atoms): 90 to 582 s each on 16 vCPUs (AMD EPYC, Intel Xeon).", "levels of the glass in our DFT code, once with HSE06 and twice with dielectric-dependent PBE0, 6 runs (118 atoms): 166 to 440 s each on 16 vCPUs (AMD EPYC, Intel Xeon).", "melt and quench of the insulator on the channel with PET-MAD, 10 runs (297 atoms): 1,401 to 1,637 s each on 16 vCPUs (AMD EPYC).", "r²SCAN relaxation of the stack in our DFT code, 10 runs (387 atoms): 356 to 1,116 s each on 16 vCPUs (AMD EPYC, Intel Xeon)."]}